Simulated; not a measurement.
{"material": "amorphous SiO₂/largely crystalline HfO₂ with an oxide layer of 50% Li and 50% Sr", "family": "dipole layers between amorphous silica and largely crystalline hafnia", "design": {"dopant": "Sr", "codopant": "Li", "share": 50}, "added_cations_1e14_per_cm2": {"Li": 3.63, "Sr": 3.63}, "method": "Learned potentials made this structure. NEP89 quenched the two films, and PET-MAD relaxed them, and then, with every mass set to 25 u, melted the middle of the stack at 5000 K, held it at 3200 K for 4.5 ps, cooled it to 1400 K in 9 ps and then to 100 K, and relaxed it. r²SCAN at 500 eV (PAW, Γ point, dipole correction) then relaxed it for up to 12 steps, towards 0.12 eV/Å. Atoms tagged 0 stayed where the potentials put them, and those tagged 2 moved as one body. The undoped stacks' and crystalline oxides' values were calculated beforehand in the DFT code, with the same PAW files. A threshold shift is the vacuum step of a blank, which is the same stack with a layer of HfO₂, less this stack's.", "check_against_measurements": "This method missed its check: for six elements, differences between mean shifts were 0.32 V off, where 0.25 was allowed and predicting no change gives 0.44. That supports a large change's direction, and not its size. The other quantities are unchecked. No measured shift was compared for Li. Measured with Sr alone, in other stacks: the most negative of five caps of unknown dose (Kirsch et al., Applied Physics Letters, 2008), whose shifts were 0.25 to 0.6 V in size (Sivasubramani et al., VLSI Symposium 2007).", "limits": "There is no silicon channel, gate metal or fixed charge, and the layer was put at the interface by hand. The potentials have no explicit long-range electrostatics. PET-MAD's energies favour large dipoles more than r²SCAN's do, so it probably exaggerates differences between layers. The slab's free faces can set its gap. The melt's height is fixed by an assumed volume for each oxide, which the added thickness mostly repeats.", "note": "This is one small glass. Its step scatters from glass to glass by 0.6 to 1.2 V, depending on the layer, so only the mean of many is a prediction. A state's shares are as the DFT code divides it among the atoms, and another division would give other shares.", "zero_of_the_shifts": "The blank only adds HfO₂ to HfO₂, which should shift nothing, yet its vacuum step lies 0.26 ± 0.05 V from that of the stack with no layer, for an unknown cause. So the zero of these shifts is unsure by about that much, and those from the blank were mostly more negative than the measured ones.", "threshold_shift_of_all_cells_V": {"mean": -0.884, "standard_error": 0.082, "cells": 128, "mean_from_the_stack_with_no_layer": -0.619}, "r2SCAN": {"vacuum_step_hafnia_less_silica_eV": -0.834, "slab_gap_eV": 4.32, "highest_filled_state_shares": {"Si": 0.0, "O": 0.95, "Hf": 0.04, "Li": 0.0, "Sr": 0.01}, "lowest_empty_state_shares": {"Si": 0.12, "O": 0.6, "Hf": 0.07, "Li": 0.02, "Sr": 0.19}, "threshold_shift_V": -1.141, "largest_force_left_eV_per_angstrom": 0.115, "dopants": {"Li": {"effective_coordination_number": 3.2, "oxygen_bond_angstrom": 1.95, "share_of_its_oxygens_on_Si": 0.53, "share_of_its_oxygens_on_Hf": 0.6}, "Sr": {"effective_coordination_number": 4.7, "oxygen_bond_angstrom": 2.531, "share_of_its_oxygens_on_Si": 0.75, "share_of_its_oxygens_on_Hf": 0.45}}, "Si_O_Si_bridges": 41, "oxygens_on_one_Si": 14, "O_O_bonds": 0}, "structure_from_the_learned_potentials": {"cell_angstrom": [10.5, 10.5, 28.0], "elements": "Si Si O O O Si O Si Si O O Si O O Si O O O O O O Si O O Si Si Si Si O O O Si O O O O Si O Si O O O O O Si O O O Si O O Si O Si O O Si O O O Si O Si O O O O O Si O Si O O O O Hf O Hf O Hf O O Hf O Hf Hf O O Hf O O O Hf O Hf O Hf O O O Hf O Hf O Hf Hf O Hf O O O O O O O O O O O O Hf O O O O Hf Hf O O Hf O O O Hf Hf Hf O Hf O O Hf O O O Li O Sr O Li Li O Li O Sr O O Sr Sr", "tags": "01101100010001111011011010111101100111011111110010010011101000001100010021211111222212222112121221111122111221211121212122121212122221222111221111111111111111", "positions_angstrom": [[5.265, 9.789, 6.084], [7.589, 5.715, 9.15], [2.745, 7.112, 11.922], [4.364, 3.748, 6.489], [8.575, 5.068, 10.253], [2.825, 6.014, 13.197], [2.082, 4.79, 7.14], [4.171, 7.804, 8.098], [0.012, 1.104, 6.811], [3.538, 1.891, 11.946], [4.382, 6.175, 7.817], [0.307, 8.926, 5.82], [2.952, 1.602, 7.294], [9.442, 1.747, 12.991], [9.276, 8.984, 11.082], [7.29, 0.628, 13.979], [7.383, 4.468, 17.372], [5.263, 8.869, 7.462], [10.041, 2.769, 10.651], [7.716, 8.673, 11.572], [6.665, 4.502, 8.61], [3.776, 8.23, 11.287], [1.819, 2.93, 9.028], [0.81, 10.486, 5.923], [10.089, 1.452, 11.545], [8.231, 9.89, 6.056], [3.988, 7.816, 15.303], [6.724, 7.31, 11.568], [3.256, 4.574, 12.615], [3.288, 9.718, 11.835], [0.596, 0.721, 8.309], [8.404, 1.792, 14.262], [1.426, 6.006, 14.073], [3.448, 6.298, 5.448], [4.139, 8.991, 5.158], [10.32, 8.363, 12.093], [2.654, 0.664, 11.379], [7.018, 2.435, 10.448], [2.056, 1.378, 8.627], [5.285, 8.079, 11.84], [9.432, 8.306, 9.615], [3.98, 6.674, 14.147], [6.687, 6.788, 10.019], [7.78, 3.222, 14.667], [10.071, 4.398, 10.255], [1.114, 0.876, 11.859], [1.498, 8.148, 5.028], [10.365, 4.466, 8.616], [0.975, 5.227, 15.535], [6.758, 9.815, 5.398], [2.825, 8.132, 7.239], [6.028, 3.301, 9.577], [8.307, 6.558, 7.909], [2.994, 7.885, 5.632], [3.84, 8.099, 9.67], [2.79, 0.549, 9.775], [4.278, 3.409, 12.07], [8.932, 0.849, 6.448], [9.251, 0.145, 10.97], [9.318, 9.075, 5.13], [3.603, 5.219, 6.709], [0.397, 2.699, 6.701], [4.455, 2.186, 7.096], [5.073, 0.924, 6.259], [4.83, 3.868, 10.603], [0.447, 5.263, 11.234], [5.297, 2.321, 8.495], [10.45, 8.149, 7.238], [1.056, 3.74, 7.809], [7.155, 6.276, 12.686], [9.045, 8.014, 8.067], [8.076, 9.159, 7.49], [2.142, 5.744, 22.912], [4.016, 7.115, 16.823], [9.137, 5.743, 22.908], [8.939, 8.581, 17.34], [7.289, 9.854, 17.202], [3.897, 5.799, 18.749], [1.986, 3.984, 15.63], [7.461, 0.74, 18.738], [9.13, 2.934, 22.968], [2.136, 0.493, 22.918], [0.388, 1.785, 22.546], [0.392, 0.531, 20.962], [8.929, 3.207, 16.692], [9.144, 9.622, 21.448], [9.142, 0.494, 22.92], [0.388, 3.258, 21.16], [3.889, 7.033, 22.544], [0.243, 3.876, 17.631], [5.378, 7.189, 19.026], [5.639, 8.183, 22.971], [7.508, 5.904, 18.81], [5.635, 0.493, 22.904], [2.109, 8.349, 17.404], [7.397, 0.526, 20.962], [2.14, 4.371, 21.44], [9.216, 1.795, 18.363], [2.193, 4.551, 19.222], [4.089, 1.895, 17.169], [5.676, 3.257, 17.86], [5.66, 9.824, 19.265], [9.135, 4.368, 21.442], [7.375, 5.78, 20.962], [0.375, 5.567, 18.773], [3.864, 0.69, 18.854], [9.076, 9.862, 19.191], [5.632, 4.373, 21.444], [2.142, 2.935, 22.969], [9.09, 4.693, 19.39], [2.139, 8.185, 22.97], [9.13, 8.597, 15.366], [2.118, 9.768, 19.298], [7.012, 1.987, 17.019], [7.394, 8.504, 21.159], [0.391, 9.393, 17.323], [5.634, 5.741, 22.922], [7.282, 7.286, 17.302], [3.877, 0.524, 20.957], [9.897, 4.847, 15.393], [5.64, 9.615, 21.441], [5.632, 2.933, 22.969], [2.335, 7.124, 18.962], [3.89, 8.5, 21.151], [9.426, 7.004, 18.536], [3.884, 1.784, 22.538], [2.212, 3.087, 17.445], [3.886, 3.248, 21.143], [5.704, 4.672, 19.338], [7.388, 7.033, 22.546], [0.392, 8.504, 21.149], [0.394, 5.781, 20.957], [7.382, 3.253, 21.149], [0.488, 0.627, 18.676], [0.392, 7.037, 22.54], [2.141, 9.621, 21.442], [3.894, 5.777, 20.96], [5.676, 8.546, 17.539], [5.669, 1.856, 19.255], [5.328, 8.752, 15.372], [7.385, 1.787, 22.54], [9.144, 8.183, 22.972], [4.025, 4.358, 17.374], [1.129, 6.359, 16.777], [6.808, 4.366, 13.367], [1.257, 1.332, 16.92], [6.635, 0.537, 11.585], [2.184, 1.838, 19.163], [7.373, 9.451, 15.028], [0.872, 7.001, 11.178], [2.56, 8.637, 15.354], [3.762, 8.396, 19.43], [5.394, 3.099, 13.167], [0.53, 10.325, 14.983], [3.81, 9.53, 17.612], [9.366, 1.517, 15.546], [9.368, 6.67, 13.684], [5.307, 1.537, 15.022]]}, "structure_after_r2SCAN": {"cell_angstrom": [10.5, 10.5, 28.0], "elements": "Si Si O O O Si O Si Si O O Si O O Si O O O O O O Si O O Si Si Si Si O O O Si O O O O Si O Si O O O O O Si O O O Si O O Si O Si O O Si O O O Si O Si O O O O O Si O Si O O O O Hf O Hf O Hf O O Hf O Hf Hf O O Hf O O O Hf O Hf O Hf O O O Hf O Hf O Hf Hf O Hf O O O O O O O O O O O O Hf O O O O Hf Hf O O Hf O O O Hf Hf Hf O Hf O O Hf O O O Li O Sr O Li Li O Li O Sr O O Sr Sr", "tags": "01101100010001111011011010111101100111011111110010010011101000001100010021211111222212222112121221111122111221211121212122121212122221222111221111111111111111", "positions_angstrom": [[5.265, 9.789, 6.084], [7.593, 5.714, 9.145], [2.944, 7.066, 11.817], [4.364, 3.748, 6.489], [8.567, 5.046, 10.246], [3.063, 5.998, 13.099], [2.082, 4.79, 7.14], [4.171, 7.804, 8.098], [0.012, 1.104, 6.811], [3.643, 1.852, 11.903], [4.382, 6.175, 7.817], [0.307, 8.926, 5.82], [2.952, 1.602, 7.294], [9.624, 1.679, 12.898], [9.415, 8.977, 11.048], [7.482, 0.66, 13.889], [7.76, 4.544, 17.091], [5.263, 8.869, 7.462], [10.099, 2.78, 10.599], [7.891, 8.642, 11.623], [6.665, 4.502, 8.61], [3.91, 8.255, 11.257], [1.827, 2.929, 9.025], [0.81, 10.486, 5.923], [10.196, 1.435, 11.438], [8.231, 9.89, 6.056], [4.329, 7.869, 15.051], [6.834, 7.331, 11.571], [3.437, 4.53, 12.567], [3.372, 9.714, 11.808], [0.596, 0.721, 8.309], [8.599, 1.815, 14.167], [1.648, 6.095, 13.901], [3.448, 6.298, 5.448], [4.139, 8.991, 5.158], [10.54, 8.402, 11.991], [2.762, 0.649, 11.313], [7.166, 2.347, 10.299], [2.056, 1.378, 8.627], [5.429, 8.189, 11.796], [9.463, 8.27, 9.598], [4.268, 6.645, 13.986], [6.74, 6.822, 10.019], [8.122, 3.315, 14.472], [10.072, 4.407, 10.247], [1.22, 0.865, 11.745], [1.498, 8.148, 5.028], [10.365, 4.466, 8.616], [1.274, 5.306, 15.354], [6.758, 9.815, 5.398], [2.825, 8.132, 7.239], [6.12, 3.25, 9.546], [8.307, 6.558, 7.909], [2.994, 7.885, 5.632], [3.906, 8.149, 9.649], [2.866, 0.535, 9.712], [4.439, 3.327, 12.093], [8.932, 0.849, 6.448], [9.358, 0.127, 10.864], [9.318, 9.075, 5.13], [3.603, 5.219, 6.709], [0.397, 2.699, 6.701], [4.455, 2.186, 7.096], [5.073, 0.924, 6.259], [5.006, 3.805, 10.643], [0.411, 5.302, 11.24], [5.297, 2.321, 8.495], [10.45, 8.149, 7.238], [1.056, 3.74, 7.809], [7.218, 6.265, 12.667], [9.045, 8.014, 8.067], [8.076, 9.159, 7.49], [2.535, 5.844, 22.617], [4.371, 7.236, 16.585], [9.531, 5.844, 22.613], [9.312, 8.657, 17.076], [7.649, 9.918, 16.915], [4.273, 5.896, 18.466], [2.325, 4.096, 15.374], [7.826, 0.831, 18.45], [9.524, 3.035, 22.673], [2.53, 0.594, 22.623], [0.782, 1.886, 22.251], [0.786, 0.632, 20.667], [9.305, 3.291, 16.462], [9.537, 9.723, 21.153], [9.536, 0.595, 22.624], [0.781, 3.358, 20.864], [4.283, 7.134, 22.249], [0.638, 3.963, 17.394], [5.752, 7.293, 18.76], [6.032, 8.284, 22.676], [7.887, 5.974, 18.525], [6.028, 0.594, 22.609], [2.499, 8.507, 17.161], [7.79, 0.627, 20.667], [2.534, 4.472, 21.146], [9.587, 1.903, 18.137], [2.586, 4.657, 18.938], [4.435, 2.012, 16.91], [6.045, 3.35, 17.534], [6.034, 9.912, 18.977], [9.528, 4.469, 21.147], [7.769, 5.88, 20.667], [0.753, 5.673, 18.504], [4.241, 0.807, 18.582], [9.456, 9.956, 18.894], [6.026, 4.474, 21.15], [2.535, 3.036, 22.674], [9.469, 4.781, 19.096], [2.533, 8.286, 22.675], [9.472, 8.627, 15.105], [2.527, 9.862, 18.974], [7.367, 2.028, 16.768], [7.787, 8.604, 20.864], [0.755, 9.488, 17.029], [6.028, 5.842, 22.628], [7.649, 7.357, 17.024], [4.271, 0.625, 20.662], [10.205, 4.89, 15.225], [6.034, 9.716, 21.146], [6.025, 3.034, 22.674], [2.726, 7.245, 18.683], [4.284, 8.601, 20.856], [9.787, 7.093, 18.277], [4.278, 1.885, 22.243], [2.59, 3.196, 17.177], [4.28, 3.348, 20.848], [6.085, 4.76, 19.033], [7.782, 7.134, 22.251], [0.786, 8.604, 20.854], [0.787, 5.882, 20.662], [7.775, 3.354, 20.854], [0.85, 0.738, 18.371], [0.786, 7.138, 22.245], [2.534, 9.722, 21.148], [4.287, 5.878, 20.665], [6.06, 8.617, 17.274], [6.033, 1.967, 18.964], [5.678, 8.799, 15.058], [7.778, 1.888, 22.245], [9.538, 8.284, 22.676], [4.398, 4.482, 17.074], [1.458, 6.454, 16.556], [6.896, 4.338, 13.398], [1.618, 1.437, 16.625], [6.789, 0.508, 11.525], [2.548, 1.932, 18.882], [7.736, 9.432, 14.762], [1.052, 6.988, 11.128], [2.934, 8.735, 15.073], [4.186, 8.486, 19.15], [5.533, 2.939, 13.183], [0.759, 10.333, 14.645], [4.228, 9.718, 17.242], [9.635, 1.532, 15.392], [9.555, 6.538, 13.467], [5.363, 1.087, 14.927]]}, "run_times": ["melt and quench of 2 cells with the learned potential PET-MAD, 64 runs (158 atoms): 2,682 to 5,552 s each on 4 vCPUs (AMD EPYC, Intel Xeon).", "r²SCAN relaxation, 128 runs (158 atoms): 75 to 1,528 s each on 16 vCPUs (AMD EPYC, Intel Xeon).", "HSE06 single point, 4 runs (158 atoms): 374 to 922 s each on 16 vCPUs (AMD EPYC, Intel Xeon)."]}